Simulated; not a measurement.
{"formula": "SrAl4O7", "space_group": "C2/c", "property": "Bader charges", "method": {"name": "r²SCAN, with Bader's analysis of the density", "program": "our DFT code", "known_error": "In our tests on over 100 crystals, our DFT code's and VASP's mean charges of an element differed by 0.01 e in the median, and by about 0.3 e at most, in perchlorates, where our DFT code's match a calculation with all the electrons."}, "notes": ["Sites are numbered by element in the order of the structure's list, and are given only where an element's atoms differ by 0.05 e or more.", "A Bader charge is not an oxidation state: in a salt it's usually smaller, and in an alloy it also counts how the atoms share the space.", "Our own script averages the atoms' charges, and gives any maximum of the density on a bond between two like atoms of a non-metal or metalloid to those atoms.", "The remaining notes are on the crystal's structure and ground state.", "The gap in r²SCAN is typically 20 to 30% too narrow, by our tests."], "structure": {"cell": {"a": 13.058, "b": 9.03, "c": 5.549, "beta": 106.17}, "sites": [["Sr", "4e", 0, 0.1894, 0.25], ["Al", "8f", 0.1214, 0.4402, 0.7654], ["Al", "8f", 0.1686, 0.0867, 0.7941], ["O", "4e", 0, 0.4749, 0.25], ["O", "8f", 0.119, 0.0377, 0.045], ["O", "8f", 0.1249, 0.259, 0.6704], ["O", "8f", 0.1903, 0.445, 0.097]], "relaxed_in": "r²SCAN", "starting_structure": "a measured one from the Crystallography Open Database"}, "values": {"mean_charges_e": {"Sr": 1.67, "Al": 2.57, "O": -1.7}, "charges_of_unlike_sites_e": {"O1": -1.69, "O2": -1.69, "O3": -1.69, "O4": -1.74}, "mean_basin_volumes_Å3": {"Sr": 17.7, "Al": 3.5, "O": 17.9}}, "ground_state": {"method": "r²SCAN", "program": "our DFT code", "energy_above_hull_meV_per_atom": 12, "magnetic_order": "none"}, "run_times": {"this_property": ["Our DFT code, r²SCAN single point with Bader charges (24 atoms, 135 k-points): 16 s on 16 vCPUs (Intel Xeon)."]}}